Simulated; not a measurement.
{"formula": "PrBS3", "space_group": "Pna2_1", "property": "Bader charges", "method": {"name": "r²SCAN, with Bader's analysis of the density", "program": "our DFT code", "known_error": "In our tests on ten compounds of lanthanides with 4f in the core, our DFT code's charge on the lanthanide was 0.03 to 0.08 e higher than VASP's, and no other element's differed by more."}, "notes": ["A Bader charge is not an oxidation state: in a salt it's usually smaller, and in an alloy it also counts how the atoms share the space.", "Our own script averages the atoms' charges, and gives any maximum of the density on a bond between two like atoms of a non-metal or metalloid to those atoms.", "The remaining notes are on the crystal's structure and ground state.", "Pr is calculated as trivalent, with its 4f electrons held in the core, so their moment and levels are left out. Its PAW file is pslibrary's, regenerated with an added f projector that was set by agreement with VASP.", "The gap in r²SCAN is usually too narrow, but the 4f levels that are left out, above all Pr's and Tb's, can really lie inside a wide gap, and make the real one narrower still."], "structure": {"cell": {"a": 7.676, "b": 6.034, "c": 8.99}, "sites": [["Pr", "4a", 0.1144, 0.0713, 0], ["B", "4a", 0.146, 0.5963, 0.1715], ["S", "4a", -0.0017, 0.4039, 0.5133], ["S", "4a", 0.1725, 0.8348, 0.2937], ["S", "4a", 0.2041, 0.8665, 0.7022]], "relaxed_in": "r²SCAN", "starting_structure": "a measured one from the Crystallography Open Database"}, "values": {"mean_charges_e": {"Pr": 2.02, "B": 1.77, "S": -1.26}, "mean_basin_volumes_Å3": {"Pr": 19.3, "B": 4.1, "S": 26.9}}, "ground_state": {"method": "r²SCAN", "program": "our DFT code", "energy_above_hull_meV_per_atom": 0, "magnetic_order_without_4f_moments": "none"}, "run_times": {"this_property": ["Our DFT code, r²SCAN single point with Bader charges (20 atoms, 96 k-points): 45 s on 4 vCPUs (AMD EPYC)."]}}